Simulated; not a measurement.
{"formula": "GaN", "space_group": "F-43m", "property": "shifts of the vibrations at Γ with pressure", "method": {"name": "harmonic modes at Γ, from force constants by perturbation theory in r²SCAN, in cells with 2% less and more volume, with the shape and atoms relaxed", "program": "The DFT code, with our own scripts for the modes and their slopes", "known_error": "In our tests on 14 insulators without moments, half of 62 measured slopes, all under 10 cm⁻¹ per GPa, were met within 0.4, and nine in ten within 1.1."}, "notes": ["A Grüneisen parameter is −d ln ν/d ln V, and a slope is that times the frequency over the bulk modulus, both at zero pressure and 0 K.", "Polar modes are taken at their transverse frequencies.", "In our tests, two codes' Grüneisen parameters differed by up to 0.15 for lines above 170 cm⁻¹, and mostly by up to 0.4 for those from 90 to 150, and none under 90 was compared.", "The remaining notes are on the crystal's structure and ground state.", "The gap in r²SCAN is typically 20 to 30% too narrow, by our tests."], "values": {"highest_mode_slope_cm-1_per_GPa": 4.2, "highest_mode_gruneisen_parameter": 1.5, "least_gruneisen_parameter_of_modes_from_50_cm-1": 1.5, "modes": [{"frequency_cm-1": 546, "symmetry": "T2", "allowed_in": "Raman and infrared", "gruneisen_parameter": 1.5, "slope_cm-1_per_GPa": 4.2, "kinetic_energy_and_motion": "N 83%, Ga 17%"}], "bulk_modulus_GPa": 197}, "measured": ["Measured on GaN (4-coordinated): bulk modulus 189 GPa.", "Measured on GaN (wurtzite, P63mc): bulk modulus 207 GPa (single crystal, X-ray diffraction).", "Measured on GaN (wurtzite, P63mc): bulk modulus 187 GPa (bulk material, high-pressure X-ray diffraction)."], "structure": {"cell": {"a": 4.498}, "sites": [["Ga", "4a", 0, 0, 0], ["N", "4c", 0.25, 0.25, 0.25]], "relaxed_in": "r²SCAN", "starting_structure": "a calculated one from the Open Quantum Materials Database"}, "ground_state": {"method": "r²SCAN", "program": "dft", "energy_above_hull_meV_per_atom": 7, "magnetic_order": "none"}, "notes_on_the_results": {"notes": ["A separate calculation of its harmonic spectrum, by frozen waves, found no imaginary mode at its own wavevectors.", "The remaining notes are on the crystal's structure and ground state.", "The crystal lies 7 meV per atom above another structure of this formula, one from the Materials Project in space group P6_3mc."]}, "run_times": {"this_property": ["r²SCAN relaxation in a fixed cell, 3 runs (2 atoms, 12×12×12 k-mesh, 1 step): 3 to 4 s each on 4 vCPUs (AMD EPYC), summing to 11 s.", "r²SCAN DFPT Γ-point phonons with their ground state, 3 runs (2 atoms, 9×9×9 k-mesh): 7 s each on 4 vCPUs (AMD EPYC), summing to 21 s.", "Together these used 2.1 vCPU-minutes."]}}